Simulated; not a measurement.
{"formula": "Ba(OH)2", "space_group": "P2_1/c", "property": "Seebeck coefficient against doping and temperature", "of": {"carriers": "electrons"}, "method": {"name": "Boltzmann equation at a constant relaxation time, on HSE06's bands with spin–orbit coupling, as our own script fitted them to its levels and r²SCAN's", "program": "The DFT code and BoltzTraP2 26.3.1", "known_error": "In our only tests with gaps over 1 eV in r²SCAN, on three oxides and TiCoSb, whose gaps reach 2.2 eV, it fell short of all 14 measured coefficients, typically by a third. Our checks add no k-points between the lines that a note describes, so a value can occasionally be off by several times what they show, above all where many bands cross near an edge, as in a supercell."}, "notes": ["Each mass is that of one parabolic band with as many electrons and the same conductivity or Seebeck coefficient.", "The values without an axis are for grains of all orientations side by side. In so low a symmetry the axes are the conductivity's principal ones, which are found anew at each doping and temperature.", "While one sign of carrier conducts, the coefficient depends on how the relaxation time changes with energy, and not on its length. The second set of values has scattering in proportion to the density of states, which in doped crystals missed measurements by more, nearly always falling short, and sometimes had the wrong sign.", "The highest power factor is sought among the dopings of 10¹⁷ to 10²¹ per cm³ that give the coefficient the carriers' own sign, and leave the Fermi level within 0.5 eV of the gap.", "Doping only moves the Fermi level in the static crystal's bands, which is crude at 10²¹ per cm³. Phonon drag and polarons are left out, and whether the crystal can be so doped or so heated isn't calculated.", "The remaining notes are on the crystal's structure and ground state.", "The gap in r²SCAN is typically 20 to 30% too narrow, by our tests."], "caution": "Some of these results are doubtful; see the notes after them.", "values": {"net_doping_per_cm3": [1e+18, 1e+19, 1e+20, 1e+21], "seebeck_coefficient_microvolt_per_K": {"300 K": [-383, -195, -59, null], "600 K": [-474, -279, -110, null], "900 K": [-527, -330, -149, null]}, "seebeck_coefficient_with_scattering_by_density_of_states_microvolt_per_K": {"300 K": [-337, -154, -36, null], "600 K": [-425, -232, -73, null], "900 K": [-475, -280, -104, null]}, "seebeck_coefficient_by_axis_microvolt_per_K": {"best conducting": {"300 K": [-383, -195, -60, null], "600 K": [-474, -280, -111, null], "900 K": [-529, -332, -152, null]}, "second": {"300 K": [-383, -195, -59, null], "600 K": [-473, -278, -109, null], "900 K": [-526, -329, -147, null]}, "third": {"300 K": [-383, -194, -58, null], "600 K": [-473, -278, -109, null], "900 K": [-526, -329, -148, null]}}, "conductivity_over_relaxation_time_1e18_per_ohm_m_s": {"300 K": [0.065, 0.65, 6.1, null], "600 K": [0.063, 0.62, 5.9, null], "900 K": [0.06, 0.6, 5.7, null]}, "conductivity_over_relaxation_time_by_axis_1e18_per_ohm_m_s": {"best conducting": {"300 K": [0.069, 0.69, 6.5, null], "600 K": [0.067, 0.67, 6.4, null], "900 K": [0.065, 0.64, 6.2, null]}, "second": {"300 K": [0.066, 0.65, 6.1, null], "600 K": [0.063, 0.63, 6.0, null], "900 K": [0.061, 0.6, 5.7, null]}, "third": {"300 K": [0.06, 0.6, 5.6, null], "600 K": [0.058, 0.58, 5.4, null], "900 K": [0.055, 0.55, 5.2, null]}}, "fermi_level_above_the_conduction_band_bottom_eV": {"300 K": [-0.05, 0.02, 0.17, null], "600 K": [-0.16, -0.03, 0.16, null], "900 K": [-0.28, -0.1, 0.14, null]}, "conductivity_mass_in_electron_masses": {"300 K": [0.43, 0.44, 0.46, null], "600 K": [0.45, 0.45, 0.47, null], "900 K": [0.47, 0.47, 0.49, null]}, "seebeck_mass_in_electron_masses": {"300 K": [0.42, 0.43, 0.43, null], "600 K": [0.43, 0.43, 0.43, null], "900 K": [0.43, 0.43, 0.44, null]}, "highest_power_factor_over_relaxation_time_1e10_W_per_m_K2_s": {"300 K": 2.7, "600 K": 7.3, "900 K": 13}, "doping_at_that_power_factor_per_cm3": {"300 K": 2e+19, "600 K": 6e+19, "900 K": 1e+20}, "seebeck_coefficient_at_that_power_factor_microvolt_per_K": {"300 K": -132, "600 K": -139, "900 K": -142}, "gap_of_these_bands_eV": 6.32}, "structure": {"cell": {"a": 6.774, "b": 7.875, "c": 11.023, "beta": 122.29}, "sites": [["Ba", "4e", 0.0362, 0.0508, 0.3186], ["Ba", "4e", 0.3551, 0.643, 0.6041], ["O", "4e", 0.1131, 0.1567, 0.105], ["O", "4e", 0.2654, 0.1378, 0.9148], ["O", "4e", 0.2963, 0.5078, 0.1199], ["O", "4e", 0.3101, 0.7017, 0.8394], ["H", "4e", 0.1825, 0.231, 0.6213], ["H", "4e", 0.1979, 0.1485, 0.9741], ["H", "4e", 0.4275, 0.0364, 0.6169], ["H", "4e", 0.457, 0.7408, 0.403]], "relaxed_in": "r²SCAN", "starting_structure": "a measured one, of the deuterated compound, from the Crystallography Open Database"}, "ground_state": {"method": "r²SCAN", "program": "dft", "energy_above_hull_meV_per_atom": 0, "magnetic_order": "none"}, "notes_on_the_results": {"notes": ["The bands are r²SCAN's, corrected by a fit to HSE06's own levels at 36 k-points. Near the edges the fit misses a point that is left out of it by about 2 meV, on average.", "The bands have a gap of 6.32 eV, against a gap of 5.31 eV in r²SCAN with spin–orbit coupling.", "Within 0.3 eV of their bottom, the conduction bands have minima at Γ (one valley).", "The sums count the calculated bands' states within 1.2 eV of the band edges, with BoltzTraP2's limit on the Fermi function's argument (fd._FD_XMAX) set to 60. For the second set, our script finds the mean squared velocity at each energy in bins of 0.005 meV, on up to eight randomly shifted k-meshes.", "BoltzTraP2 interpolated the bands from 561 k-points that symmetry leaves distinct, and misses further points near the edges by about 1 meV. The crystal's lattice planes lie up to 9.3 Å apart, so each k-point near a band edge was put on a line of 16 across the zone, at right angles to those planes. As a check, the sums were repeated with lines of half as many, and with a Fourier series that is smoother from one line to the next, each time with other random shifts. That changes the given tables of Seebeck coefficients and conductivities by 1% or less, with a coefficient's size taken as at least 86 μV/K and at most 500.", "A null Seebeck coefficient at one doping is where the Fermi level would lie over 0.5 eV beyond the gap, which wasn't calculated."]}, "run_times": {"this_property": ["r²SCAN+SOC single point with band energies, 4 runs (40 atoms, 24 k-points): from 34 s (bands at 6 k-points) to 99 s (bands at 66 k-points) on 16 vCPUs, summing to 3.9 min.", "Gaussian-process model of a hybrid's correction to the bands, 3 runs: 2 s each on 4 vCPUs (AMD EPYC), summing to 6 s.", "HSE06+SOC single point with band energies, 5 runs (40 atoms, 12 k-points, bands at 6 k-points, light settings): 1.9 to 2.6 min each on 32 vCPUs (Intel Xeon), summing to 12 min.", "r²SCAN+SOC single point with band energies, 6 runs (40 atoms, 24 k-points): from 2.2 min to 6.2 min (both of those: bands at 76 k-points) on 16 vCPUs (Intel Xeon), summing to 26 min.", "BoltzTraP2, band interpolation and Boltzmann transport, 3 runs (40 atoms, 36 bands): from 46 s (561 irreducible k-points) to 55 s (285 irreducible k-points) on 4 vCPUs (AMD EPYC), summing to 2.5 min.", "BoltzTraP2, band interpolation and search for valleys (40 atoms, 36 bands, 112 irreducible k-points): 5 s on 4 vCPUs (AMD EPYC).", "Together these used 14 vCPU-hours."]}}